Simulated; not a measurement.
{"formula": "Ca2RhNbO6", "space_group": "P2_1/c", "property": "Bader charges", "method": {"name": "r²SCAN, with Bader's analysis of the density", "program": "our DFT code", "known_error": "In our tests on over 100 crystals, our DFT code's and VASP's mean charges of an element differed by 0.01 e in the median, and by about 0.3 e at most, in perchlorates, where our DFT code's match a calculation with all the electrons."}, "notes": ["A Bader charge is not an oxidation state: in a salt it's usually smaller, and in an alloy it also counts how the atoms share the space.", "Our own script averages the atoms' charges, and gives any maximum of the density on a bond between two like atoms of a non-metal or metalloid to those atoms.", "The remaining notes are on the crystal's structure and ground state.", "In our tests on compounds of Rh, Ir, Pd, Pt or Au with oxygen or a halogen, the gap in r²SCAN was typically 30 to 50% narrower than HSE06's, which may itself be too wide."], "structure": {"cell": {"a": 5.419, "b": 5.578, "c": 9.404, "beta": 124.6}, "sites": [["Ca", "4e", 0.2341, 0.0534, 0.7476], ["Rh", "2a", 0, 0, 0], ["Nb", "2d", 0.5, 0, 0.5], ["O", "4e", 0.1598, 0.2, 0.455], ["O", "4e", 0.2523, 0.7093, 0.4504], ["O", "4e", 0.3456, 0.0276, 0.253]], "relaxed_in": "r²SCAN", "starting_structure": "a calculated one from the Alexandria database"}, "values": {"mean_charges_e": {"Ca": 1.61, "Rh": 1.42, "Nb": 2.8, "O": -1.24}, "mean_basin_volumes_Å3": {"Ca": 11.4, "Rh": 11.6, "Nb": 8.8, "O": 12.3}}, "ground_state": {"method": "r²SCAN", "program": "our DFT code", "energy_above_hull_meV_per_atom": 0, "magnetic_order": "none"}, "run_times": {"this_property": ["Our DFT code, r²SCAN single point with Bader charges (20 atoms, 168 k-points): 12 s on 16 vCPUs (AMD EPYC)."]}}